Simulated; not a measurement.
{"formula": "TaMnIrGa", "space_group": "F-43m", "property": "band gap", "method": {"name": "HSE06, without phonons or spin–orbit coupling, but for the values that name the coupling", "program": "dft", "known_error": "In our tests on eight compounds of Cr, Fe, Co or Ni without moments, HSE06's gap was always wider than the measured one, by 0.5 to 2.3 eV, about as much as it lay above plain r²SCAN's."}, "notes": ["In our tests on eight semiconductors of Ru or Ir, HSE06's gaps were 0.3 eV wider than measured on average, and r²SCAN's were the nearer in six.", "The change that spin–orbit coupling makes to the gap is from HSE06 made self-consistent with it."], "values": {"band_gap_eV": 0.91, "gap_type": "indirect", "valence_top_at": "Γ", "conduction_bottom_at": "X", "least_direct_gap_eV": 1.9, "least_direct_gap_at": "Γ", "band_gap_with_spin_orbit_eV": 0.9, "least_direct_gap_with_spin_orbit_eV": 1.75}, "structure": {"cell": {"a": 6.085}, "sites": [["Ta", "4a", 0, 0, 0], ["Mn", "4c", 0.25, 0.25, 0.25], ["Ir", "4d", 0.75, 0.75, 0.75], ["Ga", "4b", 0.5, 0.5, 0.5]], "relaxed_in": "r²SCAN", "starting_structure": "a calculated one from the Open Quantum Materials Database"}, "ground_state": {"method": "r²SCAN", "program": "dft", "energy_above_hull_meV_per_atom": 75, "band_gap_eV": 0.27, "band_gap_with_spin_orbit_eV": 0.25, "magnetic_order": "none"}, "run_times": {"this_property": ["HSE06 single point with band energies (4 atoms, 7×7×7 k-mesh, bands at 1 k-point): 16 s on 16 vCPUs (AMD EPYC).", "HSE06 single point (4 atoms, 4×4×4 k-mesh): 6 s on 16 vCPUs (AMD EPYC).", "HSE06+SOC single point (4 atoms, 4×4×4 k-mesh): 22 s on 16 vCPUs (AMD EPYC).", "Together these used 12 vCPU-minutes."]}}